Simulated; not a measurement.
{"guest": "P", "face": "θ-CuAl₂(001)", "about": "P on the face and between the atoms under it. That bears on whether it gathers at the face of a growing film of CuAl2, or is buried in it. The face was cut from the crystal with a = 6.04, c = 4.87 Å, with Al outermost.", "coverage": "1 P atom in the cell, or 1.4 on each nm²", "method": "Plane-wave PAW DFT in VASP 6.6.1, with its usual datasets at 450 eV. rev-vdW-DF2 made the structures, from the proposals of the learned potential PET-MAD. RPBE, BEEF-vdW and r²SCAN+rVV10 are single points on those, with all lengths scaled to each one's own lattice. The face is an ideal one, in a small cell with no other defect, and energies are electronic unless they say otherwise. The slab is Al48Cu20, 11.9 Å thick with its lowest 24 atoms held, in a cell of 0.73 nm² by 25.7 Å. Its k-mesh is 3×3 for structures and 4×4 shifted for energies, which are extrapolated from a Gaussian smearing of 0.2 eV, and have a dipole correction. The slab's runs have no spin, and each state was tested for a magnet from one start in rev-vdW-DF2. Against rev-vdW-DF2's, lengths are +1.1% in RPBE, +0.4% in BEEF-vdW, -1.1% in r²SCAN+rVV10. A depth is measured from the surface that a ball of radius 4 Å traces as it rolls over the film's nuclei. An atom is on the face where that is negative, shallow down to 2.15 Å, and deep from there to 5 Å.", "search": "PET-MAD relaxed 100 starts of the atom, on the face and under it, and found 7 minima that leave the other atoms on their sites. DFT relaxed the lowest few of each zone, and also started in up to three shallow holes where PET-MAD has no minimum. A zone's state is the lowest that ended there. Any structure in which whole planes of the film had slid was set aside, even if lower, since these values are for the unfaulted film. PET-MAD then tried 96 bands between near minima, and 48 pushes of the atom. A top is the highest saddle that DFT converged on the lowest route that was found between two states, and was followed down on both sides. A route may begin at any site on the face whose depth is less than −0.8 Å, since moves along the face are taken to be easier. A lower state or route may exist, and a hop this near the face needn't have the bulk's barrier. Last, as a test, each buried state with a film atom over 0.6 Å off its clean site was shaken at random, by about 0.08 Å an atom, and relaxed again. One such shake can miss an unstable state.", "known_errors": ["Our check against measurements, mostly quoted ones, had only lone atoms in pure metals, with no halogen and only two on a lattice site. It added the interstitials' zero-point energies. For the deepest H's energy against the enthalpy of solution in the bulk, in 14 cases (H), rev-vdW-DF2 was off by a mean 0.11 eV (24% of their mean size), and by 21% in the changes between them, which met our mark. The first figure is 42% in RPBE, 52% in BEEF-vdW and 23% in r²SCAN+rVV10. For the face's state against the deepest, beside the enthalpy of segregation, in 15 cases (C, S, Si and H), rev-vdW-DF2 was off by a mean 0.29 eV (23% of their mean size), and by 56% in the changes between them, which missed our mark. The first figure is 25% in RPBE, 25% in BEEF-vdW and 30% in r²SCAN+rVV10. Those on a lattice site were off by 0.70 eV (50%) and 0.75 eV (79%), against measurements that we had marked beforehand as weak.", "For the barriers against measured ones, most of which are of diffusion in the bulk and were set beside the inner hop's, in 15 cases (C, H, N and O), rev-vdW-DF2 was off by a mean 0.24 eV (18% of their mean size), and by 34% in the changes between them, which missed our mark. The first figure is 17% in RPBE, 19% in BEEF-vdW and 19% in r²SCAN+rVV10.", "In random samples, the differences between a case's states and tops moved by a mean 0.01 eV (1% of their mean size) and at most 0.10 eV, in 174 cases, with two more k-points each way in rev-vdW-DF2. Lone atoms' formation energies then moved by a mean 0.01 eV (1% of their mean size) and at most 0.14 eV, in 171 cases. The Bader charges' grid wasn't tested.", "Our DFT code, a second code with its own datasets, differed on the energies between states and tops by a mean 0.02 eV (1% of their mean size) and at most 0.14 eV, in 122 cases, and in r²SCAN+rVV10 by a mean 0.02 eV (1% of their mean size) and at most 0.15 eV, in 122 cases. It didn't repeat the formation energies.", "On lattice sites, a larger slab moved those differences in rev-vdW-DF2 by a mean 0.11 eV (13% of their mean size) and at most 0.53 eV, in 18 cases, and the formation energies by a mean 0.09 eV (5% of their mean size) and at most 0.59 eV, in 20 cases.", "Between the atoms, a larger slab moved those differences in rev-vdW-DF2 by a mean 0.08 eV (4% of their mean size) and at most 0.37 eV, in 9 cases, and the formation energies by a mean 0.05 eV (4% of their mean size) and at most 0.20 eV, in 9 cases.", "With three times the starts, on the same potential, 1 of 119 states and 1 of 15 tops were new or over 0.05 eV lower."], "doubts": ["Some of these results are doubtful; see the notes after them."], "notes_on_the_results": {"doubts": ["The deep state has a whole plane of the film shifted sideways by 0.3 Å, so its energy may depend on the slab's size.", "The deep state isn't the lowest that was found. A structure with one of the film's atoms moved by over 1.5 Å lies 0.74 eV lower, in rev-vdW-DF2 on the structures' mesh, and such structures weren't sought for themselves."]}, "run_times": ["rev-vdW-DF2 single points on a crystal at several volumes in VASP (6 atoms): 532 s on 16 vCPUs (AMD EPYC).", "RPBE single points on a crystal at several volumes in VASP (6 atoms): 125 s on 16 vCPUs (AMD EPYC).", "BEEF-vdW single points on a crystal at several volumes in VASP (6 atoms): 625 s on 16 vCPUs (AMD EPYC).", "r²SCAN+rVV10 single points on a crystal at several volumes in VASP (6 atoms): 693 s on 16 vCPUs (AMD EPYC).", "a search with the learned potential PET-MAD, 5 runs (68 to 69 atoms): 29 to 6,400 s each on 16 vCPUs (AMD EPYC, Intel Xeon).", "rev-vdW-DF2 relaxation of a slab in VASP, with the learned potential PET-MAD choosing the steps, 13 runs (68 to 69 atoms): 281 to 2,944 s each on 16 vCPUs (AMD EPYC, Intel Xeon).", "rev-vdW-DF2 single point on a slab in VASP, with Bader's charges by critic2, 4 runs (68 to 69 atoms): 421 to 637 s each on 16 vCPUs (AMD EPYC, Intel Xeon).", "RPBE, BEEF-vdW and r²SCAN+rVV10 single points on a slab in VASP, 4 runs (68 to 69 atoms): 2,194 to 2,937 s each on 16 vCPUs (AMD EPYC, Intel Xeon).", "rev-vdW-DF2 test for spin in VASP (68 atoms): 2,000 s on 16 vCPUs (AMD EPYC).", "rev-vdW-DF2 test for spin, force constants of a guest, and single point without it in VASP, 3 runs (69 atoms): 2,109 to 2,827 s each on 16 vCPUs (AMD EPYC, Intel Xeon).", "rev-vdW-DF2 search for a saddle in VASP, with the learned potential PET-MAD choosing the steps, 4 runs (69 atoms): 859 to 1,521 s each on 16 vCPUs (AMD EPYC, Intel Xeon).", "rev-vdW-DF2 relaxations from a saddle's two sides in VASP, with the learned potential PET-MAD choosing the steps (69 atoms): 3,483 s on 16 vCPUs (AMD EPYC).", "rev-vdW-DF2 relaxation of a molecule, and its single points in four functionals, in VASP, 2 runs (2 to 4 atoms): 132 to 197 s each on 16 vCPUs (AMD EPYC)."]}